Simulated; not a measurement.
{"material": "Pm-3m LaMg(110) on Fd-3m LaPt₂(110)", "family": "joints between two conductors", "design": {"substrate": "LaPt2", "film": "LaMg", "fit": 1}, "method": "One abrupt interface between two stoichiometric slabs in vacuum, at 0 K, with the film strained to the substrate. Indices are on the axes of each space group's standard setting. Each crystal was relaxed beforehand in r²SCAN+rVV10 in VASP. The learned potential PET-MAD ranked its faces and endings, and with D3 chose the arrangement, and but for magnetic metals and some other magnets set the film's thinning and inner displacements and each slab's far face, which DFT holds as they are. r²SCAN+rVV10 in our DFT code (PAW, 480 eV, dipole correction) relaxed up to 6 Å on each side of the interface, and the same atoms of each slab alone, for up to three pairs of endings. The values are those of the pair with the highest work of separation less the cost of its two cuts, which is the potential's less what the bare slabs gain in DFT.", "check_against_measurements": {"summary": "The works were compared with published values for 30 pairs. The 6 pairs of solid elements, whose values rest on estimated surface energies, were 0.27 J/m² off (root mean square), but the 24 of a metal on a carbide, nitride or boride, mostly measured as liquid drops and then raised by 28% (the median by which the solid metals' calculated surface energies exceed their liquids' measured surface tensions), were 1.3 J/m² too high on average, and their differences hardly beat predicting none (1.15 against 1.26 J/m²). The work functions of 41 faces, nearly all of elements, were 0.31 eV off, and 0.11 eV too low on average. Works between other compounds, and the distance, are unchecked. About a fifth of the library was added after this comparison: most of its magnets, ordered alloys and semimetals, every crystal of over 24 atoms, and those with Pr, Nd or a noble gas.", "properties": {"work of separation": {"bar": "missed, with an error in a change of 1.18 J/m², against a bar of 0.45 and 1.44 for predicting no change", "least_change_taken_as_resolved": "1.45 J/m²"}, "contact potential": {"bar": "missed, with an error in a change of 0.41 eV, against a bar of 0.30 and 0.82 for predicting no change", "least_change_taken_as_resolved": "0.45 eV"}}}, "warnings": ["Nothing tests how far the two crystals would react in time, or whether this interface could be grown. Other faces, endings or oxygen contents can give very different values."], "caution": "Some of these results are doubtful; see the notes after them.", "substrate": {"formula": "LaPt2", "space_group": "Fd-3m", "lattice_lengths_A": [7.801, 7.801, 7.801], "face": "(110)", "cells_in_the_ending": 1, "outer_planes_before_relaxing": "Pt₂, La₂Pt₂ at 1.4 Å, Pt₂ at 2.8 Å", "on_the_relaxed_bare_face": "each element's outermost atom lies at a depth of 0.0 Å for La and 0.3 Å for Pt", "bare_work_function_eV": 3.39}, "film": {"formula": "LaMg", "space_group": "Pm-3m", "lattice_lengths_A": [3.963, 3.963, 3.963], "face": "(110)", "cells_in_the_ending": 1, "outer_planes_before_relaxing": "LaMg, LaMg at 2.8 Å", "on_the_relaxed_bare_face": "each element's outermost atom lies at a depth of 0.0 Å for Mg and 0.1 Å for La", "note": "The lattice lengths are the unstrained crystal's, and the bare levels the strained film's.", "bare_work_function_eV": 3.38}, "fit": "2 cells of LaMg(110) on 1 of LaPt₂(110), with [1-10] along [1-10], in 43.0 Å² and 50 atoms; the film is strained by −1.6% and −1.6% in the plane and +1.1% along its normal", "values": {"work_of_separation_J_per_m2": 2.74, "shortest_distance_across_A": 2.65, "contact_potential_eV": -0.01}, "standard_errors": {}, "definitions": {"work_of_separation_J_per_m2": "The energy to part the interface into two relaxed slabs, with the film still strained.", "shortest_distance_across_A": "The shortest distance between an atom of the substrate and one of the film.", "contact_potential_eV": "The film's work function less the substrate's, on the bare faces that join."}, "search": ["the learned potential PET-MAD, with D3's dispersion, relaxed 30 placings of 3 pairs of endings, and has a work of separation of 2.87 J/m² for this one", "LaPt₂ ends, before relaxing and in one cell of its face, in Pt₂, La₂Pt₂ at 1.4 Å, Pt₂ at 2.8 Å", "LaMg ends, before relaxing and in one cell of its face, in LaMg, LaMg at 2.8 Å"], "other_endings": ["in the same DFT with LaPt₂ ending in Pt, La₂Pt₂ at 1.4 Å, Pt₂ at 2.8 Å (the cut goes through a plane of Pt₂, and leaves it partly filled, with Pt), which ranks 0.21 J/m² behind: contact potential −0.36 eV and work of separation 2.47 J/m², with a bare work function of 3.75 eV for LaPt₂ and Mg–Pt nearest across (its joined cell's furthest atom, of La, moved 0.56 Å)", "in the same DFT with LaPt₂ ending in La₂Pt₂, Pt₂ at 1.4 Å, La₂Pt₂ at 2.8 Å, which ranks 0.89 J/m² behind: contact potential +0.64 eV and work of separation 1.85 J/m², with a bare work function of 2.74 eV for LaPt₂ and Mg–Pt nearest across (its joined cell's furthest atom, of Mg, moved 1.32 Å; less sure, for a rearranged joined cell)"], "bonding": "shortest distance across 2.65 Å (Mg–Pt, the film's atom first); contacts within 1.17 times their covalent radii and 0.7 Å of both atoms' shortest: Mg–Pt 4.6 per nm² at 2.65 Å, La–Pt 11.6 per nm² at 2.89–3.04 Å, La–La 2.3 per nm² at 3.72 Å", "structure": {"cell_A": [[5.516, 0.0, 0.0], [0.0, 7.801, 0.0], [0.0, 0.0, 40.32]], "symbols": "La La Pt Pt Pt Pt La La Pt Pt Pt Pt La La Pt Pt Pt Pt La La Pt Pt Pt Pt La La Pt Pt Pt Pt La Mg La Mg La Mg La Mg La Mg La Mg La Mg La Mg La Mg La Mg", "substrate_atoms": 30, "positions_from_the_learned_potential_A": [[0.0, 2.16, 7.29], [2.75, 7.6, 7.3], [4.14, 4.87, 7.8], [1.38, 4.88, 7.8], [2.76, 2.64, 8.45], [5.52, 7.11, 8.45], [2.76, 5.9, 10.24], [0.01, 3.84, 10.25], [1.39, 0.97, 10.1], [4.14, 0.98, 10.1], [0.0, 6.85, 11.51], [2.76, 2.9, 11.52], [0.0, 1.95, 12.9], [2.76, 0.0, 12.9], [4.14, 4.88, 12.9], [1.38, 4.88, 12.9], [2.76, 2.93, 14.28], [0.0, 6.83, 14.28], [2.74, 5.88, 15.66], [0.02, 3.86, 15.67], [1.39, 0.97, 15.67], [4.14, 0.98, 15.66], [0.01, 6.85, 17.01], [2.76, 2.9, 17.02], [0.08, 2.07, 18.6], [2.7, 7.68, 18.56], [4.16, 4.87, 18.3], [1.4, 4.88, 18.43], [2.88, 2.75, 19.76], [5.4, 7.0, 19.74], [4.15, 1.0, 33.03], [1.39, 2.95, 33.0], [1.4, 1.0, 30.28], [4.16, 2.95, 30.31], [4.15, 1.0, 27.47], [1.4, 2.95, 27.47], [1.37, 1.0, 24.79], [4.11, 3.05, 24.52], [4.12, 0.99, 21.85], [1.44, 2.92, 21.96], [4.15, 4.9, 33.03], [1.39, 6.85, 33.0], [1.4, 4.9, 30.28], [4.16, 6.85, 30.31], [4.15, 4.9, 27.47], [1.4, 6.85, 27.47], [1.37, 4.9, 24.7], [4.15, 6.75, 24.53], [4.13, 4.89, 21.26], [1.29, 6.89, 21.96]], "relaxed_positions_A": [[0.0, 2.16, 7.29], [2.75, 7.6, 7.3], [4.14, 4.87, 7.8], [1.38, 4.88, 7.8], [2.76, 2.64, 8.45], [5.52, 7.11, 8.45], [2.76, 5.9, 10.24], [0.01, 3.84, 10.25], [1.39, 0.97, 10.1], [4.14, 0.98, 10.1], [0.0, 6.85, 11.51], [2.76, 2.9, 11.52], [0.0, 1.95, 12.9], [2.76, 0.0, 12.9], [4.14, 4.88, 12.9], [1.38, 4.88, 12.9], [2.76, 2.93, 14.28], [0.0, 6.83, 14.28], [2.74, 5.87, 15.66], [0.02, 3.88, 15.67], [1.38, 0.97, 15.65], [4.14, 0.98, 15.64], [-0.01, 6.86, 17.0], [2.77, 2.9, 17.0], [0.06, 2.09, 18.55], [2.71, 7.67, 18.54], [4.14, 4.87, 18.31], [1.38, 4.88, 18.39], [2.86, 2.79, 19.73], [5.42, 6.97, 19.73], [4.13, 0.99, 33.13], [1.37, 2.94, 33.09], [1.38, 0.99, 30.37], [4.14, 2.94, 30.4], [4.13, 0.99, 27.57], [1.38, 2.94, 27.57], [1.37, 0.99, 24.85], [4.13, 3.03, 24.58], [4.13, 0.99, 21.81], [1.43, 2.98, 21.96], [4.13, 4.89, 33.13], [1.37, 6.84, 33.09], [1.38, 4.89, 30.37], [4.14, 6.84, 30.4], [4.13, 4.89, 27.57], [1.38, 6.84, 27.57], [1.37, 4.89, 24.78], [4.13, 6.76, 24.58], [4.13, 4.89, 21.27], [1.32, 6.8, 21.96]], "largest_force_eV_per_A": 0.012}, "notes_on_the_results": {"warnings": ["Alone, the slab of LaPt₂ has rearranged, moving an atom of La by 1.7 Å. Its bare levels are that slab's, and the work is measured against it."]}, "run_times": ["structure search with the learned potential PET-MAD and D3 (50 atoms): 109 s on 16 vCPUs (AMD EPYC).", "r²SCAN+rVV10 relaxation of a slab in our DFT code, 7 runs (20 to 50 atoms): 53 to 181 s each on 16 vCPUs (Intel Xeon).", "r²SCAN+rVV10 single point of a slab in our DFT code, 6 runs (20 to 50 atoms): 54 to 318 s each on 16 vCPUs (Intel Xeon).", "r²SCAN+rVV10 single point of a slab in our DFT code (30 atoms): 164 s on 16 vCPUs (Intel Xeon)."]}